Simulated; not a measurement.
{"formula": "CoZnGa", "space_group": "Pmmm", "property": "relaxed structure and formation energy", "method": {"name": "r²SCAN", "program": "dft", "known_error": "On magnetic metals in our tests, it missed measured formation enthalpies by 0.08 eV per atom and volumes by 2% on average. Its competing phases and elements may have used one too. Put on one zero, their energies agreed within 0.13 meV per atom in nine of ten, but about one magnetic run in fifty ended in another state."}, "notes": ["A learned potential took the relaxation's first steps, and DFT finished it. No distortion of lower symmetry was looked for, except any that an order of spins or orbitals brings, so the crystal may be unstable against one.", "The hull is built from a list of measured and predicted phases of these elements, in the same method. Most of those were relaxed by a learned potential and then loosely by DFT, which in a few left the potential's cell as it was.", "In our tests the cohesive energies of 22 transition metals missed by 0.4 eV per atom on average, and a compound carries its elements' errors in proportion.", "The states at the Fermi level are averaged over about 0.1 eV.", "The formation energy is relative to ferromagnetic fcc Co (lower in r²SCAN than its usual form), hcp Zn and α-Ga.", "Our list of phases has no other structure of this formula, so none was compared.", "r²SCAN puts the magnetic metals Cr, Fe and Co too low in energy beside many of their compounds, so one that has been made can seem unstable, most of all where that element is among its competing phases. In our tests, the formation energies of CoSb, Co₂P, Zr₂Co, HfCo₂, FeGe, FeSi and Cr₃Si lay about 0.1 to 0.2 eV per atom above measured ones, but those of Pt's alloys with Cr or Fe (CrPt₃, FePt, FePt₃ and Fe₃Pt) lay about as far below.", "r²SCAN can give a metal moments that are too large, or that the real one lacks, and can choose the wrong order."], "values": {"formation_energy_eV_per_atom": -0.145, "energy_above_hull_meV_per_atom": 0, "cohesive_energy_eV_per_atom": 3.16, "band_gap_eV": 0.0, "states_at_fermi_level_per_eV_per_atom": 0.25, "unenhanced_sommerfeld_coefficient_mJ_per_K2_per_mol_of_atoms": 0.6, "density_g_per_cm3": 7.31, "volume_Å3_per_atom": 14.7, "magnetic_order": "antiferromagnetic", "kind_of_order_is_decided_in_this_method": true, "net_moment_μB_per_formula_unit": 0.0, "dimensions_of_bonding": 3, "is_polar": false, "nearest_neighbours_Å": {"Co–Ga": 2.39, "Co–Zn": 2.48}, "neighbours": {"Co": "4 Ga at 2.39 Å, 4 Zn at 2.48 Å and 2 Co at 2.63 Å", "Zn": "4 Co at 2.48 Å, 2 Zn at 2.63 Å and 4 Ga at 2.90 Å", "Ga": "4 Co at 2.39 Å, 2 Ga at 2.63 Å and 4 Zn at 2.90 Å"}, "lowest_mixture_of_other_formulas": [{"formula": "CoGa", "space_group": "Pm-3m", "share_of_atoms": 0.462, "formation_energy_eV_per_atom": -0.189, "structure_is_from": "the Materials Project"}, {"formula": "Co2Zn11", "space_group": "I-43m", "share_of_atoms": 0.333, "formation_energy_eV_per_atom": -0.065, "structure_is_from": "the Materials Project"}, {"formula": "CoZnGa2", "space_group": "P4_2/mnm", "share_of_atoms": 0.205, "formation_energy_eV_per_atom": -0.173, "structure_is_from": "our own calculations"}], "energy_above_that_mixture_meV_per_atom": 0}, "structure": {"cell": {"a": 2.63, "b": 3.994, "c": 4.197}, "sites": [["Co", "1a", 0, 0, 0], ["Zn", "1d", 0.5, 0, 0.5], ["Ga", "1f", 0.5, 0.5, 0]], "relaxed_in": "r²SCAN", "before_relaxation": {"source": "a calculated one from the Alexandria database", "space_group": "Pmmm", "cell": {"a": 2.648, "b": 4.049, "c": 4.215}, "sites": [["Co", "1a", 0, 0, 0], ["Zn", "1d", 0.5, 0, 0.5], ["Ga", "1f", 0.5, 0.5, 0]]}}, "notes_on_the_results": {"notes": ["The relaxed crystal is itself among the listed phases, one from Alexandria.", "It has no gap, as the valence and conduction bands overlap, by at least 0.30 eV."]}, "run_times": {"relaxation_and_ground_state": ["The learned potential PET-OMat, first guess at the structure, which DFT may not use (3 atoms): 8 s on 4 vCPUs (AMD EPYC).", "r²SCAN single point, 14 runs: from 5 s (3 atoms, 192 k-points, spin-polarised) to 14 s (6 atoms, 480 k-points, spin-polarised, light settings) on 4 vCPUs, summing to 2.2 min.", "r²SCAN single point, 2 runs (spin-polarised): 9 s (12 atoms, 256 k-points, light settings) and 10 s (6 atoms, 1,215 k-points) on 16 vCPUs (AMD EPYC).", "r²SCAN relaxation, 3 runs (3 atoms, 840 k-points, 6 steps): from 10 s to 18 s (spin-polarised) on 4 vCPUs, summing to 43 s.", "r²SCAN relaxation, 4 runs: from 9 s (6 atoms, 448 k-points, spin-polarised, 4 steps) to 14 s (3 atoms, 4,752 k-points, 5 steps) on 16 vCPUs (AMD EPYC), summing to 44 s.", "r²SCAN single point with band energies, 5 runs (6 atoms, 1,215 k-points, spin-polarised): from 10 s (bands at 34 k-points) to 26 s (bands at 678 k-points) on 16 vCPUs (AMD EPYC), summing to 90 s.", "Together these used 53 vCPU-minutes."]}}